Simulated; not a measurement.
{"formula": "C9H7NO", "space_group": "P2_1/c", "property": "orbital make-up of the electronic states", "method": {"name": "r²SCAN+rVV10, with Löwdin's projections of the states", "program": "our DFT code", "known_error": "In our tests on 61 crystals, our DFT code and VASP agreed within 0.05 eV on a centre and 1 point on a share nine times in ten, but another choice of orbitals often changes a share by 10 to 60% of itself, and typically moves a centre by 0.1 eV, or by 0.3 for an early metal's d and 0.7 for a metal's p."}, "notes": ["Our DFT code projects the states on free atoms' orbitals, made orthogonal by Löwdin's method, and our own script averages over energy, so counts and shares are approximate.", "A shell's centre is the mean energy of the middle 80% of its filled states, over all its element's atoms, and its marks are the means around their 10% and 90% points. Its count includes its share of the bonds, so a formally empty shell has one too.", "Energies are from the valence-band top, and states are counted down to −12 eV. A shell may have gaps between its marks, so its centre is a mean and needn't be a level. Weight in a distant band can pull a mark far out, and the centre too.", "The shares of the highest filled and the lowest empty state are means over any states that are degenerate with them. Those within 0.3 eV can differ, since a flatter band nearby can outweigh that state.", "The rest of the states lies in shells that aren't named, such as most elements' outer s, or in no orbital, as between the atoms.", "The remaining notes are on the crystal's structure and ground state.", "In a crystal of molecules, the gap in r²SCAN+rVV10 was typically 35 to 45% narrower than by G₀W₀ in our tests."], "caution": "Some of these results are doubtful; see the notes after them.", "structure": {"cell": {"a": 8.401, "b": 11.398, "c": 7.892, "beta": 113.15}, "sites": [["C", "4e", 0.0006, 0.0357, 0.2429], ["C", "4e", 0.0437, 0.7161, 0.1232], ["C", "4e", 0.0638, 0.1215, 0.3804], ["C", "4e", 0.1662, 0.5434, 0.3913], ["C", "4e", 0.2099, 0.7242, 0.2594], ["C", "4e", 0.239, 0.1137, 0.5255], ["C", "4e", 0.2724, 0.6378, 0.3938], ["C", "4e", 0.3151, 0.2158, 0.6247], ["C", "4e", 0.334, 0.0132, 0.5744], ["H", "4e", -0.0019, 0.7171, 0.5167], ["H", "4e", 0.0819, 0.5374, 0.7398], ["H", "4e", 0.2128, 0.0247, 0.9949], ["H", "4e", 0.292, 0.7028, 0.7575], ["H", "4e", 0.2794, 0.5703, 0.012], ["H", "4e", 0.4023, 0.6434, 0.4993], ["H", "4e", 0.4612, 0.0692, 0.2718], ["O", "4e", 0.4937, 0.013, 0.6997], ["N", "4e", 0.3768, 0.2005, 0.2077]], "relaxed_in": "r²SCAN+rVV10", "starting_structure": "a measured one from the Crystallography Open Database"}, "values": {"filled_shells": {"C 2p": {"electrons_per_atom": 2.8, "centre_eV": -5.01, "lower_mark_eV": -9.8, "upper_mark_eV": -1.1}, "H 1s": {"electrons_per_atom": 0.7, "centre_eV": -6.26, "lower_mark_eV": -10.4, "upper_mark_eV": -3.1}, "O 2p": {"electrons_per_atom": 4.6, "centre_eV": -5.59, "lower_mark_eV": -10.1, "upper_mark_eV": -2.3}, "N 2p": {"electrons_per_atom": 3.6, "centre_eV": -4.14, "lower_mark_eV": -6.1, "upper_mark_eV": -2.2}}, "shares_within_0.3_eV_of_the_valence_band_top_percent": {"C 2p": 77, "O 2p": 13, "N 2p": 8, "the rest": 1}, "shares_within_0.3_eV_of_the_conduction_band_bottom_percent": {"C 2p": 76, "N 2p": 11, "O 2p": 7, "H 1s": 1, "the rest": 5}, "shares_of_the_highest_filled_state_percent": {"C 2p": 74, "O 2p": 16, "N 2p": 9, "the rest": 1}, "shares_of_the_lowest_empty_state_percent": {"C 2p": 76, "N 2p": 10, "O 2p": 8, "H 1s": 1, "the rest": 5}}, "ground_state": {"method": "r²SCAN+rVV10", "program": "our DFT code", "energy_above_hull_meV_per_atom": 247, "magnetic_order": "none"}, "notes_on_the_results": {"notes": ["What a shell has below the lowest energy that is counted, as in the 2s bands of N, O and F, is left out, so its count can be short. That limit may run through a band here, so the marks and centres of H 1s and O 2p may depend on it.", "The remaining notes are on the crystal's structure and ground state.", "Its volume ends 7% smaller than in the measured structure from which it began. The calculation leaves out thermal and zero-point expansion."]}, "run_times": {"this_property": ["Our DFT code, r²SCAN+rVV10 single point with density of states (72 atoms, 48 k-points, 280-point k-mesh for the density of states): 2.9 min on 16 vCPUs (Intel Xeon)."]}}